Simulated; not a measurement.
{"material": "amorphous Al₂SiO₅", "nominal_atomic_percent": {"Al": 25.0, "O": 62.5, "Si": 12.5}, "how_its_cells_were_made": "The learned potential PET-MAD-S 1.6 cooled 6 melts of about 96 atoms (starting temperature 3400 to 4400 K) at 76 to 96 K/ps, with its pressure corrected to DFT's, to 45% of their starting temperature, and then to 300 K in a few ps. VASP, in r²SCAN+rVV10 without spin, then relaxed each glass's atoms and volume at 0 K. Springs kept the hot anions from pairing. So fast a quench leaves more disorder than a real glass has, and the composition may really crystallise or unmix.", "cell": "Number 2 of 6. One cell's values scatter about the glass's.", "atoms_in_the_cell": {"Al": 24, "O": 60, "Si": 12}, "structure": {"method": "A learned potential's quench, last relaxed in r²SCAN+rVV10 by our DFT code.", "cubic_cell_side_angstrom": 10.152, "positions_angstrom": {"Al": [[9.23, 0.38, 7.11], [3.4, 6.18, 5.02], [5.57, 6.39, 7.19], [0.58, 3.64, 1.2], [5.74, 0.44, 7.03], [5.54, 4.41, 3.29], [2.7, 5.49, 2.15], [4.11, 2.96, 5.77], [1.8, 9.32, 8.22], [9.05, 4.84, 8.92], [9.87, 6.03, 6.42], [8.87, 8.21, 1.13], [0.64, 4.52, 3.88], [5.96, 8.9, 9.23], [1.1, 2.82, 6.27], [3.44, 1.88, 8.56], [9.39, 9.58, 3.91], [1.33, 6.5, 9.65], [0.43, 1.86, 9.11], [0.83, 0.34, 1.74], [4.29, 8.59, 6.14], [4.79, 3.53, 0.74], [4.97, 0.14, 3.59], [9.21, 7.89, 8.66]], "O": [[4.93, 9.19, 7.74], [7.87, 5.57, 9.94], [3.43, 4.62, 6.11], [3.43, 7.15, 1.63], [6.35, 0.6, 8.87], [10.09, 3.61, 9.58], [4.07, 4.46, 2.03], [7.81, 8.52, 9.77], [2.39, 3.09, 7.76], [1.0, 0.96, 3.35], [8.3, 2.35, 3.24], [8.65, 4.71, 7.18], [2.49, 9.26, 6.6], [2.03, 0.79, 8.82], [4.62, 1.89, 7.15], [6.4, 0.72, 2.84], [3.63, 1.21, 3.15], [4.69, 9.02, 0.29], [2.52, 5.6, 8.67], [2.42, 8.07, 9.39], [7.18, 5.07, 3.53], [10.09, 6.23, 8.44], [9.43, 9.62, 2.1], [0.67, 1.81, 0.77], [3.15, 7.97, 4.67], [5.99, 6.65, 1.37], [5.15, 3.27, 4.5], [10.1, 3.13, 4.88], [8.61, 7.41, 6.89], [9.54, 5.71, 4.59], [5.08, 10.08, 5.38], [0.19, 1.79, 7.25], [9.66, 4.54, 2.44], [8.63, 7.0, 2.32], [7.35, 2.98, 8.48], [2.19, 9.51, 1.37], [0.63, 8.84, 4.52], [1.69, 3.32, 2.77], [7.72, 1.76, 0.75], [8.07, 8.6, 4.47], [7.54, 9.79, 6.82], [0.06, 9.18, 7.83], [9.15, 0.74, 5.19], [6.06, 4.74, 6.91], [4.75, 6.12, 3.72], [5.11, 8.66, 3.01], [6.18, 7.61, 6.03], [6.12, 3.25, 1.94], [2.1, 5.58, 3.83], [0.96, 4.59, 6.58], [2.45, 2.35, 5.16], [8.96, 0.94, 8.89], [0.04, 7.76, 0.08], [4.01, 6.85, 6.62], [7.6, 2.67, 5.88], [5.37, 4.71, 9.78], [1.48, 5.29, 0.89], [1.24, 6.97, 6.21], [4.04, 2.27, 10.08], [5.94, 7.02, 8.84]], "Si": [[7.32, 3.78, 7.04], [8.6, 5.67, 3.17], [2.4, 4.72, 7.4], [7.54, 1.58, 9.33], [8.73, 2.26, 4.76], [2.27, 1.92, 3.54], [7.6, 8.34, 5.95], [1.74, 8.29, 5.45], [4.95, 7.22, 2.48], [6.31, 5.95, 10.07], [3.21, 8.56, 0.63], [7.08, 1.98, 2.22]]}}, "density": {"method": "The volume that VASP's r²SCAN+rVV10 gave after the learned potential's quench.", "known_error": "It was 4% from the measured density (root mean square) in 45 oxide glasses and dense films.", "g_per_cm3": 3.09}, "thermal_conductivity": {"method": "Calculated by the harmonic theory of Allen and Feldman, in r²SCAN+rVV10 without spin, by our plane-wave PAW DFT code. That relaxed the cell's atoms again at its volume, to 0.003 eV/Å, and found its force constants by perturbation theory, at 500 eV and Γ. They were interpolated to 4×4×4 wavevectors, with the long-ranged forces of the Born charges. A mode's diffusivity sums its couplings to the others by the heat flux, and we gave that sum's delta function a Gaussian's standard deviation of 1.6 meV, which is four spacings of the lower half of the modes. The modes have Bose–Einstein statistics, and the structure is frozen at every temperature. Anharmonicity, the long free paths of sound waves, any electrons' heat and a film's interfaces are left out.", "known_error": "It usually reads low, and it failed its check on films. For about 55 bulk oxide glasses at room temperature, it gave a median 0.8 of the measured value, and 0.65 to 1.1 for eight in ten. About a quarter of those were measured as diffusivities, which we multiplied by our own heat capacities. For 19 oxide and nitride films the median was 0.8 too, but that range was 0.5 to 1.6, and it predicted the changes between one laboratory's films no better than assuming none. In–Zn and In–Ga–Zn oxides read 0.45 to 0.75, and no oxide of Hf or Zr could be checked. Other temperatures are nearly unchecked, and the cold values can be much lower still, as Si₃N₄'s was at 100 K.", "at_300_k_w_per_m_k": 1.33, "along_x_y_and_z_at_300_k_w_per_m_k": [1.29, 1.34, 1.38], "by_temperature_w_per_m_k": {"100 K": 0.535, "150 K": 0.831, "200 K": 1.05, "250 K": 1.22, "300 K": 1.33, "400 K": 1.49, "500 K": 1.58, "600 K": 1.63}}, "dielectric_response": {"method": "Perturbation theory in r²SCAN+rVV10 by our DFT code, on a shifted 2×2×2 mesh, with the ions' part from the harmonic modes at Γ. One soft mode can dominate that part in a cell.", "known_error": "These weren't themselves checked against measurements. In 356 oxide cells both constants were a median 2% above those of a method in VASP, whose static constant erred by about 25% against measured oxides. That one was 1.6 to 1.8 times too high for five of nine films with much La or Zr, and only 0.4 to 0.6 of the four highest measured constants, those of Nb₂O₅, SrTa₂O₆, LaLuO₃ and a bismuth borate.", "electronic_dielectric_constant": 2.74, "static_dielectric_constant": 7.35, "mean_born_charges_e": {"Al": 2.84, "O": -1.78, "Si": 3.24}}, "run_times": ["r²SCAN+rVV10 relaxation, perturbation theory with a field and Allen–Feldman sums in our DFT code (96 atoms): 276 s on 16 vCPUs (AMD EPYC)."]}